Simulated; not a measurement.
{"fragment": "SiCl4", "formula": "SiCl4", "covered_by": "I*, 8 in the cell, or 5.2 a nm²", "face": "NbSi₂(10-12)", "about": "Part of a network of reactions for the thermal atomic layer deposition of NbSi2 on itself. The slab was cut from the crystal at rev-vdW-DF2's lattice (a = 4.810, c = 6.607 Å), and is 7.6 Å thick, with its lowest 52% of atoms held and Si outermost. In rev-vdW-DF2 it had the lowest surface energy, by only 1 to 3%, of 24 endings of 6 low-index faces that aren't polar, each in its smallest cell, at chemical potentials midway between those of the film's equilibria with its two neighbouring solids. In rev-vdW-DF2's tests of this slab with Cl, CO and an adatom, a finer k-mesh than the energies' moved an energy of adsorption by up to 0.006 eV (0.5%), a wider cell (where the site was the same) by 0.01 eV (1.0%), and more held layers by 0.03 eV (2.5%), where the percentages are of those energies' mean size.", "method": "Plane-wave PAW DFT in our DFT code. rev-vdW-DF2 made the structures and vibrations, from starts that learned potentials proposed, and r²SCAN+rVV10, optB88-vdW and RPBE are single points on those structures. optB88-vdW is close kin to rev-vdW-DF2, so their agreement shows little. RPBE has no dispersion, so it binds large fragments too weakly, to the slab and to each other. A star marks what is adsorbed. Energies are electronic, with no zero-point energy unless they say so. PET-MAD ran with D3 dispersion. The slab is Nb27Si60, with its lowest 45 atoms held, in a cell of 1.53 nm² by 27.5 Å, with a dipole correction. Its k-mesh is 2×2 shifted for structures and 3×3 shifted for energies, which are extrapolated from a Gaussian smearing of 0.2 eV. Each energy had a search for lower electronic states. rev-vdW-DF2's also tested for a magnet, and the other methods have spin only where it found one. In a bond or a structure the slab's atoms are marked (s) and the layer's (l), and z is from the slab's highest atom under the layer alone. Atoms count as bonded within 1.22 times the sum of their covalent radii plus 0.1 Å, and hollows of different stacking aren't told apart. Wavenumbers are with the slab held still, so by the reduced mass the stretch of a bond to one of its atoms is too low, by up to about half where that atom is much the lighter. The layer is held still too, so the stretch of a heavy atom's bond to one of its light atoms can be several times too low. The layer's copies are spectators, and whatever the equation names is added to them. Every structure has that same count, which stay whole on the slab but are arranged anew, and its energy is taken against the layer alone, as its own search arranged it, which needn't be the lowest way. What is added can squeeze the spectators into the rest of a small cell, which can cost more than on a wide face at this coverage. Only a metal atom that is added, bare or in a complex, may bond to spectators, and not if one of its ligands is their like. Any other bond to one counts as another species, and so as another step. Whether such a layer would form, or last at a process's temperature, isn't tested here.", "the_layer_alone_in_rev-vdW-DF2": {"copies_by_their_bonds": {"I to 1 Nb and 1 Si": 6, "I to 1 Si": 2}}, "known_errors": ["Against 9 binding energies of H, O and small molecules on Ru, Rh and Ir, derived from measurements, the mean absolute error was 0.33 eV (29% of the mean size) in rev-vdW-DF2, 0.49 (43%) in r²SCAN+rVV10, 0.33 (29%) in optB88-vdW and 0.29 (25%) in RPBE. In rev-vdW-DF2, all of them were too strong. RPBE's error is mostly that of NH₃ and two alkanes, which it binds too weakly or not at all. In rev-vdW-DF2, 7 differences between them of over 0.2 eV (0.61 on average) were 25% off, and 100% had the right sign. So rev-vdW-DF2 missed our pass mark (0.2 eV and 25%, with differences under 50% off and 85% right in sign). Trends between faces are barely tested. No measured case had a halogen, a precursor or a large ligand, or was on Mo or a compound.", "That check is of clean faces. Among spectators only two values were checked, water's binding among O on Ru and CO's barrier to burning among O on Rh (with 0.44 of a layer, against the measured 0.5), and the mean absolute error was 0.18 eV (20% of the mean size) in rev-vdW-DF2, 0.33 (37%) in r²SCAN+rVV10, 0.18 (21%) in optB88-vdW and 0.27 (30%) in RPBE. These are too few for a pass.", "A lower arrangement may exist. A fragment that is no step's reactant has seldom had such a start.", "Of 161 random states and tops on covered faces, a search twice as long from another seed found one lower by over 0.1 eV for 29 (18%), by 1.12 eV at most, and only a higher one for 25. It found one for 1 of the 2 that had none.", "In 14 random cases with no spin in the narrower cells, VASP's r²SCAN+rVV10 gave the saddles' heights over their two ends within 0.008 eV of this program's on average (1.0% of their mean size), and 0.04 eV at worst."], "search": "The learned potential PET-MAD relaxed 112 starts, and then 64 changes to the lowest. The starts brought the free molecule down onto the layer or into a hole in it, or took its poses from the clean face, so a lower form may lie behind a barrier. Another learned potential relaxed the lowest again. DFT relaxed 5 of the proposed structures.", "reaction": "SiCl4(g) → SiCl4*", "its_energy_eV": {"covered": {"rev-vdW-DF2": -0.46, "r²SCAN+rVV10": -0.48, "optB88-vdW": -0.61, "RPBE": 0.29, "range": "0.90 eV, 196% of their mean size (0.15 eV without RPBE)", "signs": "differ, but only by RPBE's"}, "clean": {"rev-vdW-DF2": -0.41, "r²SCAN+rVV10": -0.41, "optB88-vdW": -0.52, "RPBE": 0.22}}, "rise_from_the_clean_face_eV": {"rev-vdW-DF2": -0.05, "r²SCAN+rVV10": -0.07, "optB88-vdW": -0.09, "RPBE": 0.07, "range": "0.16 eV, of values near zero (0.04 eV without RPBE)", "signs": "differ, but only by RPBE's"}, "in_rev-vdW-DF2": {"bonded": "it lies clear of the slab", "bonded_on_the_clean_face": "no bond to the slab", "bonds_to_the_slab_Å": "none, and the nearest contact is 3.37 Å", "own_bonds_Å": {"Cl1–Si2": 2.04, "Si2–Cl3": 2.03, "Si2–Cl4": 2.03, "Si2–Cl5": 2.04}, "bader_charge_e": -0.04, "bader_charges_e": {"Cl1": -0.74, "Si2": 2.86, "Cl3": -0.72, "Cl4": -0.73, "Cl5": -0.72}, "work_function_eV": {"the_layer_alone": 4.75, "with_it": 4.68}, "wavenumbers_cm-1": "13 21 24 28 33 40 138 140 205 207 209 396 574 586 592", "to_the_nearest_spectators_Å": ["Cl1–I(l) 3.83", "Cl4–I(l) 3.86", "Cl4–I(l) 3.92"], "structure_Å": "Cl1 0.00 0.00 2.77; Si2 0.30 1.13 4.45; Cl3 -0.88 0.42 5.94; Cl4 -0.18 3.07 4.04; Cl5 2.26 1.01 4.99; I(l) 0.74 -3.49 1.38; I(l) -0.14 6.23 1.82; I(l) -3.40 2.60 1.85"}, "run_times": ["a search for a fragment's layers with the learned potential PET-MAD (103 atoms): 1,825 s on 16 vCPUs (AMD EPYC).", "anneals by molecular dynamics, and relaxations with a learned potential, and not DFT (95 atoms): 102 s on one shared H100.", "relaxations with a learned potential, and not DFT, 2 runs (95 to 100 atoms): 1 s each on one shared H100.", "rev-vdW-DF2 relaxation of a slab in our DFT code, 10 runs (95 to 100 atoms): 98 to 460 s each on 16 vCPUs (AMD EPYC, Intel Xeon).", "rev-vdW-DF2 single point on a slab in our DFT code, with a search for lower electronic states, 4 runs (95 to 100 atoms): 45 to 353 s each on 16 vCPUs (AMD EPYC).", "a search for a fragment's poses with the learned potential PET-MAD (92 atoms): 521 s on 16 vCPUs (AMD EPYC).", "a search for a fragment's poses among spectators with the learned potential PET-MAD (100 atoms): 435 s on 16 vCPUs (Intel Xeon).", "r²SCAN+rVV10 single point on a slab in our DFT code, with a search for lower electronic states, 2 runs (95 to 100 atoms): 161 to 211 s each on 16 vCPUs (AMD EPYC).", "optB88-vdW single point on a slab in our DFT code, with a search for lower electronic states, 2 runs (95 to 100 atoms): 61 to 77 s each on 16 vCPUs (AMD EPYC).", "RPBE single point on a slab in our DFT code, with a search for lower electronic states, 2 runs (95 to 100 atoms): 50 to 89 s each on 16 vCPUs (AMD EPYC, Intel Xeon).", "rev-vdW-DF2 force constants of an adsorbate by finite differences in our DFT code (100 atoms): 1,505 s on 16 vCPUs (Intel Xeon)."]}